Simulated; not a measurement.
{"material": "amorphous Si₅₆H₄₄ at 1.948 g/cm³", "nominal_atomic_percent": {"H": 44.0, "Si": 56.0}, "how_its_cells_were_made": "Learned potentials (NEPs) cooled 6 melts of about 146 atoms (starting temperature 2000 to 2300 K) at 17 to 280 K/ps, at the stated density. Of several coolings of each, the amorphous one of lowest energy was annealed by the learned potential PET-MAD. The amorphous ones were 6 from NEP89. VASP, in r²SCAN+rVV10 without spin, then relaxed each glass's atoms at 0 K. Springs hindered gas molecules from forming while it was hot. The density is an input. So fast a quench leaves far more dangling bonds than a real film has, and the composition may really crystallise or unmix.", "cell": "Number 3 of 6. One cell's values scatter about the glass's.", "atoms_in_the_cell": {"H": 64, "Si": 81}, "structure": {"method": "A learned potential's quench, last relaxed in r²SCAN+rVV10 by our DFT code.", "cubic_cell_side_angstrom": 12.587, "positions_angstrom": {"H": [[10.31, 0.24, 7.95], [6.41, 9.83, 9.44], [7.95, 8.94, 7.89], [9.6, 5.74, 2.62], [6.77, 6.19, 10.74], [1.79, 0.62, 10.35], [5.1, 11.91, 5.62], [5.08, 10.83, 0.87], [1.33, 2.5, 3.31], [3.49, 11.68, 9.59], [9.61, 5.47, 6.25], [0.55, 4.26, 2.37], [5.58, 7.67, 9.8], [10.57, 1.42, 5.58], [12.23, 0.7, 8.56], [3.8, 2.77, 7.45], [0.93, 3.85, 6.81], [4.72, 5.82, 9.2], [3.29, 4.5, 5.95], [10.16, 6.93, 4.45], [6.28, 4.22, 10.84], [7.09, 0.86, 10.09], [10.59, 4.55, 4.23], [5.93, 5.46, 4.08], [12.48, 3.21, 5.03], [3.44, 12.37, 11.91], [2.73, 2.06, 12.12], [0.69, 5.73, 11.26], [5.9, 11.68, 11.15], [7.24, 3.26, 7.38], [4.71, 0.19, 7.77], [1.75, 3.34, 9.49], [5.31, 11.17, 3.03], [7.74, 7.79, 9.82], [3.66, 3.3, 9.94], [3.23, 1.72, 2.57], [7.81, 9.79, 12.53], [1.96, 4.77, 4.13], [9.68, 7.12, 7.29], [2.64, 9.6, 9.54], [11.88, 11.92, 9.83], [8.59, 5.45, 8.69], [2.34, 5.7, 9.27], [1.38, 0.74, 1.04], [5.37, 4.61, 7.22], [6.89, 6.94, 7.03], [11.46, 1.65, 11.75], [0.86, 11.31, 8.35], [2.13, 4.17, 12.3], [5.33, 2.01, 8.82], [6.05, 0.45, 1.67], [4.05, 6.67, 7.06], [4.39, 9.62, 10.66], [7.14, 10.46, 4.65], [2.47, 0.65, 7.61], [7.26, 10.91, 1.88], [1.88, 2.94, 1.63], [3.66, 12.4, 1.73], [2.53, 5.34, 1.84], [8.36, 3.39, 5.17], [11.53, 2.82, 2.82], [8.27, 5.52, 4.63], [1.78, 2.06, 5.81], [1.53, 11.04, 11.14]], "Si": [[5.72, 8.99, 10.44], [0.29, 3.51, 9.67], [8.86, 10.94, 9.91], [9.24, 3.0, 1.02], [3.22, 0.23, 10.51], [3.98, 11.83, 3.06], [1.53, 5.66, 12.5], [12.53, 2.38, 3.82], [10.3, 8.11, 8.21], [1.11, 11.59, 5.24], [6.13, 2.91, 11.55], [5.33, 5.88, 0.96], [5.39, 2.48, 4.77], [11.04, 11.13, 10.76], [5.81, 11.79, 7.84], [3.59, 6.58, 12.05], [7.59, 8.0, 2.92], [11.89, 5.42, 8.89], [10.91, 12.26, 0.21], [7.19, 6.36, 12.16], [7.31, 12.38, 2.13], [6.79, 12.0, 10.0], [12.14, 2.98, 11.8], [8.21, 5.78, 3.17], [12.0, 8.91, 10.96], [10.81, 7.98, 3.6], [6.97, 8.43, 6.89], [0.38, 7.19, 3.45], [5.3, 8.46, 3.18], [6.82, 8.68, 12.41], [3.06, 4.82, 3.13], [4.98, 9.36, 1.05], [9.66, 4.84, 9.53], [8.96, 8.62, 10.05], [0.21, 12.52, 1.6], [10.15, 11.77, 3.75], [2.38, 0.73, 6.13], [10.89, 4.5, 0.52], [4.18, 9.17, 5.18], [12.23, 0.14, 3.86], [5.49, 3.57, 1.07], [10.66, 4.57, 5.71], [1.29, 6.8, 5.63], [8.13, 0.31, 4.26], [9.38, 11.69, 7.77], [10.77, 10.04, 7.07], [7.63, 2.57, 4.17], [12.39, 7.65, 9.04], [4.55, 2.11, 10.07], [8.32, 2.17, 11.62], [1.59, 2.71, 0.22], [7.62, 0.05, 6.61], [10.18, 9.78, 4.9], [4.74, 6.26, 3.65], [9.4, 2.45, 9.57], [3.63, 6.95, 5.65], [3.2, 8.63, 8.55], [10.48, 10.59, 1.73], [10.14, 7.91, 11.97], [9.49, 5.71, 11.73], [3.51, 6.56, 9.66], [1.71, 8.77, 2.44], [4.15, 2.84, 2.82], [8.95, 0.73, 0.72], [11.52, 2.0, 8.58], [9.54, 8.51, 1.65], [1.21, 9.86, 11.98], [0.09, 5.09, 6.69], [2.91, 8.62, 0.39], [4.36, 0.44, 4.98], [7.48, 3.79, 2.22], [10.32, 2.47, 6.61], [0.05, 5.51, 1.76], [7.92, 9.2, 4.89], [0.21, 10.24, 1.46], [1.24, 8.4, 7.34], [2.56, 10.27, 3.98], [4.43, 3.72, 6.5], [8.21, 2.15, 7.57], [0.4, 10.54, 7.16], [4.99, 9.63, 7.28]]}}, "density": {"method": "It's an input.", "g_per_cm3": 1.95}, "pressure": {"method": "The static pressure at that density, in r²SCAN+rVV10 by our DFT code.", "known_error": "It was within 1.5 GPa of VASP's in 19 films. It depends on the quench, and isn't a prediction of a deposited film's stress.", "gpa": 4.3}, "thermal_conductivity": {"method": "Calculated by the harmonic theory of Allen and Feldman, in r²SCAN+rVV10 without spin, by our plane-wave PAW DFT code. That relaxed the cell's atoms again at its volume, to 0.003 eV/Å, and found its force constants by perturbation theory, at 500 eV and the k-point (¼, ¼, ¼). They were interpolated to 4×4×4 wavevectors, with the long-ranged forces of the Born charges. A mode's diffusivity sums its couplings to the others by the heat flux, and we gave that sum's delta function a Gaussian's standard deviation of 1.1 meV, which is four spacings of the lower half of the modes. The modes have Bose–Einstein statistics, and the structure is frozen at every temperature. Anharmonicity, the long free paths of sound waves, any electrons' heat and a film's interfaces are left out.", "known_error": "It failed its check, and can read far too low. For 17 films of silicon nitride, silicon and carbon at room temperature, it gave a median 0.7 of the measured value, and 0.4 to 1.0 for eight in ten. It told them apart no better than one constant does. Hydrogenated silicon came out at a third of the measured value, and a bulk diamond-like carbon at under a tenth. Three carbon films read 0.8 to 1.5 at room temperature, and 0.4 to 0.9 at 100 K.", "at_300_k_w_per_m_k": 0.493, "along_x_y_and_z_at_300_k_w_per_m_k": [0.5, 0.453, 0.527], "by_temperature_w_per_m_k": {"100 K": 0.303, "150 K": 0.382, "200 K": 0.433, "250 K": 0.469, "300 K": 0.493, "400 K": 0.523, "500 K": 0.54, "600 K": 0.55}}, "dielectric_response": {"method": "Perturbation theory in r²SCAN+rVV10 by our DFT code, on a shifted 2×2×2 mesh, with the ions' part from the harmonic modes at Γ. One soft mode can dominate that part in a cell.", "known_error": "These weren't checked against measurements, and defect levels in a quenched cell's gap can inflate them. In 16 cells the electronic constant was a median 7% above that of a method in VASP, and the static one 11%.", "electronic_dielectric_constant": 9.27, "static_dielectric_constant": 12.1, "mean_born_charges_e": {"H": -0.58, "Si": 0.46}}, "run_times": ["r²SCAN+rVV10 relaxation, perturbation theory with a field and Allen–Feldman sums in our DFT code (145 atoms): 2,090 s on 16 vCPUs (AMD EPYC)."]}